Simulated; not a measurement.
{"formula": "Y3PTe2", "space_group": "C2/m", "property": "surface energy and work function", "of": {"face": "(1 0 -1)", "termination": "Y, with YPTe2 at 0.20 Å beneath it as cut"}, "method": {"name": "r²SCAN+rVV10 on a slab", "program": "dft", "known_error": "In our r²SCAN tests, work functions were 0.2 eV too low on average and up to 0.7 (37 faces of 16 crystals), and five elements' mean surface energies within 21% of measurement; compounds' are untested."}, "notes": ["The surface stress is rough: in our test on one face of a metal, it went from 0.8 to 1.9 N/m with the mesh and the thickness.", "The cut breaks 7.4 Y–Te (3.01 to 3.21 Å) and 3.7 Y–P (2.79 Å) bonds per nm², for the two new faces together.", "The slab is bare and stoichiometric. A learned potential (PET-OMat) chose its cut and starting positions, from which r²SCAN+rVV10 relaxed it. A reconstruction may have been missed, and no other thickness was tried.", "The values leave out spin–orbit coupling."], "values": {"surface_energy_J_per_m2": 0.72, "work_function_eV": 3.01, "tensile_surface_stress_averaged_over_directions_N_per_m": 1.4, "outer_atoms_move_out_from_slab_middle_A": {"Y": -0.35}}, "structure": {"cell": {"a": 7.272, "b": 12.576, "c": 7.442, "beta": 108.98}, "sites": [["Y", "4i", 0.2875, 0, 0.7867], ["Y", "8j", 0.2473, 0.3209, 0.7811], ["P", "4g", 0, 0.332, 0], ["Te", "2a", 0, 0, 0], ["Te", "2d", 0, 0.5, 0.5], ["Te", "4h", 0, 0.1587, 0.5]], "relaxed_in": "r²SCAN+rVV10", "starting_structure": "a calculated one from the Alexandria database", "slab": {"atoms": 48, "thickness_A": 12.0, "surface_cell": {"a": 8.55, "b": 12.58, "gamma": 90.0}}}, "ground_state": {"method": "r²SCAN+rVV10", "program": "dft", "energy_above_hull_meV_per_atom": 12, "magnetic_order": "none"}, "run_times": {"this_property": ["The learned potential PET-OMat, first guess at the structure, which DFT may not use (12 atoms): 10 s on 4 vCPUs (Intel Xeon).", "The learned potential PET-OMat, screening and relaxations of candidate slabs, 3 runs (at most 112 atoms): from 39 s (1 face) to 3.9 min (17 faces) on 16 vCPUs, summing to 5.3 min.", "r²SCAN+rVV10 relaxation in a fixed cell, 3 runs (48 atoms, cell with vacuum, 5 steps): from 44 s (15 k-points) to 62 s (16 k-points) on 16 vCPUs (AMD EPYC), summing to 2.7 min.", "r²SCAN+rVV10 single point, 6 runs: from 39 s (12 atoms, 770 k-points) to 1.9 min (48 atoms, 40 k-points, cell with vacuum) on 16 vCPUs (AMD EPYC), summing to 6.2 min.", "Together these used 3.8 vCPU-hours.", "These runs were for 3 cuts of its faces together."]}}